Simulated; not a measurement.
{"formula": "Cs2SrBrCl3", "space_group": "Immm", "property": "relaxed structure and formation energy", "method": {"name": "r²SCAN+rVV10", "program": "dft"}, "notes": ["A learned potential took the relaxation's first steps, and DFT finished it. No distortion of lower symmetry was looked for, except any that an order of spins or orbitals brings, so the crystal may be unstable against one.", "The hull is built from a list of measured and predicted phases of these elements, in the same method. Most of those were relaxed by a learned potential and then loosely by DFT, which in a few left the potential's cell as it was.", "A label such as Cl1 counts that element's sites, in the structure's order.", "The formation energy is relative to bcc Cs, fcc Sr (ferromagnetic in r²SCAN+rVV10, unlike the real metal; the moments lower that metal by about 8 meV per Sr atom), solid Br₂ and Cl₂ molecules.", "Our list of phases has no other structure of this formula, so none was compared.", "The gap of a halide in r²SCAN+rVV10 is typically 25 to 35% too narrow, by our tests."], "structure": {"cell": {"a": 5.597, "b": 5.846, "c": 17.322}, "sites": [["Cs", "4i", 0, 0, 0.3571], ["Sr", "2a", 0, 0, 0], ["Br", "2d", 0.5, 0, 0.5], ["Cl", "2b", 0, 0.5, 0.5], ["Cl", "4i", 0, 0, 0.1641]], "relaxed_in": "r²SCAN+rVV10", "before_relaxation": {"source": "a calculated one from the Alexandria database", "space_group": "Immm", "cell": {"a": 5.713, "b": 5.989, "c": 17.594}, "sites": [["Cs", "4i", 0, 0, 0.3549], ["Sr", "2a", 0, 0, 0], ["Br", "2d", 0.5, 0, 0.5], ["Cl", "2b", 0, 0.5, 0.5], ["Cl", "4i", 0, 0, 0.1629]]}}, "values": {"formation_energy_eV_per_atom": -2.451, "energy_above_hull_meV_per_atom": 75, "cohesive_energy_eV_per_atom": 3.72, "band_gap_eV": 5.29, "gap_is_direct": false, "least_direct_gap_eV": 5.39, "density_g_per_cm3": 3.16, "volume_Å3_per_atom": 40.48, "magnetic_order": "none", "dimensions_of_bonding": 3, "is_polar": false, "nearest_neighbours_Å": {"Sr–Cl": 2.8, "Sr–Br": 2.92, "Cs–Cl": 3.34}, "neighbours": {"Cs": "7 Cl (1 at 3.34, 2 at 3.83 and 4 at 4.06 Å) and 2 Br at 3.74 Å", "Sr": "4 Cl (2 at 2.80 and 2 at 2.84 Å) and 2 Br at 2.92 Å [SrCl₄Br₂ octahedron]", "Br": "2 Sr at 2.92 Å (180° apart) and 4 Cs at 3.74 Å", "Cl1": "2 Sr at 2.80 Å (180° apart) and 4 Cs at 3.83 Å", "Cl2": "1 Sr at 2.84 Å and 5 Cs (1 at 3.34 and 4 at 4.06 Å)"}, "lowest_mixture_of_other_formulas": [{"formula": "CsSr2Cl5", "space_group": "P2_1/c", "share_of_atoms": 0.571, "formation_energy_eV_per_atom": -2.806, "structure_is_by_analogy": true}, {"formula": "CsBr", "space_group": "Pm-3m", "share_of_atoms": 0.286, "formation_energy_eV_per_atom": -2.06, "structure_is_from": "the Materials Project"}, {"formula": "CsCl", "space_group": "Pm-3m", "share_of_atoms": 0.143, "formation_energy_eV_per_atom": -2.341, "structure_is_from": "the Materials Project"}], "energy_above_that_mixture_meV_per_atom": 75}, "notes_on_the_results": {"notes": ["Through its 2 Br and 4 Cl, Sr shares corners with 4 Sr (Sr–Cl/Br–Sr 180°). That count leaves out Cs.", "No moments survive from a start with parallel spins.", "The band gap is indirect, from the zone-boundary point k = (0.5, 0.5, 0) to Γ. The least direct gap lies at Γ. Here k is in the reciprocal axes of the conventional cell."], "on_the_method": {"known_error": "On compounds with a large volume per atom in our tests, it missed measured formation enthalpies by 0.06 eV per atom and volumes by 1.7% on average. Its competing phases and elements may have used any of our builds. Put on one zero, their energies agreed within 0.13 meV per atom in nine of ten, but about one magnetic run in fifty ended in another state."}}, "run_times": {"relaxation_and_ground_state": ["The learned potential PET-MAD, first guess at the structure, which DFT may not use (7 atoms): 13 s on 4 vCPUs (Intel Xeon).", "r²SCAN+rVV10 single point (7 atoms, 32 k-points, spin-polarised): 13 s on 4 vCPUs (Intel Xeon).", "r²SCAN+rVV10 relaxation (7 atoms, 32 k-points, 5 steps): 17 s on 4 vCPUs (Intel Xeon).", "r²SCAN+rVV10 relaxation (7 atoms, 147 k-points, 2 steps): 6 s on 16 vCPUs (Intel Xeon).", "r²SCAN+rVV10 single point with band energies, 2 runs (7 atoms, 32 k-points): 19 s (bands at 33 k-points) and 21 s (bands at 61 k-points) on 4 vCPUs (Intel Xeon).", "Together these used 7.1 vCPU-minutes."]}}